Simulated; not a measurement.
{"subject": "Diffusion of one B adatom on bare TiN(111), ending in Ti", "series": ["Adatoms on bare TiN(111), ending in Ti, in which the adatom changes", "B adatoms on bare faces of compounds and semiconductors, in which the substrate changes"], "substrate": "The cell has Ti₄₈N₃₆O₁₂ and one adatom, in 10.35 × 10.35 Å at 120°, and is 23.7 Å high. The slab was cut from the bulk crystal, with 7 atomic layers, of which 4 are Ti. The lowest 3 are held at the bulk's places. A held layer of O covers its back. Its lattice constants are r²SCAN+rVV10's. This slab's lowest state is magnetic in r²SCAN+rVV10, and more weakly so in RPBE, which wasn't checked against a measurement. In rev-vdW-DF2 the slab's moments of over 0.3 μB are all parallel. The clean slab was relaxed in each semilocal method, also from one random shake, which found nothing lower by over 0.02 eV.", "method": {"rev-vdW-DF2": "Plane-wave PAW in the DFT code, with a cutoff of 510 eV (the middle of a smooth one), 3 × 3 k-points centred on Γ, Gaussian smearing of 0.15 eV extrapolated to zero, and a dipole correction. Spin is collinear, with a free moment. Each site and saddle is converged to 0.03 eV/Å on DFT's own forces, and each saddle's DFT curvature along its path is negative or nearly zero, unless a doubt says otherwise. Forces had an SCF tolerance of 1e-6 eV an atom, which is looser than the default. Each energy had the default, and the program's search for lower electronic states. In a magnetic slab that search keeps the order of the slab's moments.", "r²SCAN+rVV10": "Converged in the same way in the same cell, with a cutoff of 570 eV. Its points began at rev-vdW-DF2's, and it had no search of its own for other sites or paths.", "RPBE": "Converged in the same way in the same cell, with a cutoff of 510 eV. Its points began at rev-vdW-DF2's, and it had no search of its own for other sites or paths.", "search": "The learned potential PET-MAD-S v1.6.0 and then PET-OMAD-S v1.0.0, corrected to this case's 20 rev-vdW-DF2 points, proposed the structures. From 6 unlike places it found 2 sites and traced 2 paths between sites. Exchange with the surface's atoms isn't covered. Every energy here is DFT's, but which sites a saddle joins, and the stability of each point in other directions, rest on that corrected potential.", "left_out": "The energies have no zero-point or thermal part, and no spin–orbit coupling. The cell is neutral, and the surface has no defects but those named."}, "known_errors": ["Against 87 measured barriers on flat faces, mostly of metals, r²SCAN+rVV10's median error is 26% (0.08 eV), more often too high than too low, which misses our mark of 20%. Between cases that share an adatom or a substrate and differ by over 0.1 eV, it has the right order in 169 of 186 pairs, with a mean error of 47% of the mean difference. The measurements have errors too, and those of different laboratories sometimes differ severalfold. Only 9 of them aren't on metals (Ge(001), Si(001), TiO2(110), graphene), and there the median error is 31% (0.09 eV), or 26% in PBEsol.", "Against 26 measured adsorption energies of metal atoms, nearly all on metals, r²SCAN+rVV10's median error is 26% (0.53 eV; always guessing the measured median gives 15%), and it binds too strongly in 21. That misses our mark of 10%.", "A harder search from other starts, begun on another potential, was made for 19 random cases of this sort (4 slower ones, on the less symmetric faces above all, had not ended, and may do worse). It changed 1 of 18 barriers by over 0.03 eV (+0.12 eV), and 3 more had a value in only one of the searches. Rearranged structures are only met by chance, and it met one over 0.1 eV below the usual search's lowest in 4 of those cases. In one its lowest site was 0.1 eV (3%) lower.", "Thicker or wider slabs of this sort weren't tried with an adatom."], "meanings": "An adsorption energy is from the clean slab and the free atom, and is negative where the atom binds. A barrier for hopping is the highest saddle on the lowest route that was found from the adatom's lowest site to a copy of it, less that site's energy. A structure counts as rearranged, and not as a site, if an atom of the slab has left its place, or if the adatom lies over 2 Å below where it would touch the slab from above (by covalent radii).", "doubts": ["Some of these results are doubtful; see the notes after them."], "energies_eV": {"barrier for hopping, in the easiest direction": {"rev-vdW-DF2": 0.791, "r²SCAN+rVV10": 0.787, "RPBE": 0.773}, "adsorption energy": {"rev-vdW-DF2": -5.614, "r²SCAN+rVV10": -5.684, "RPBE": -5.235}}, "agreement_between_methods": ["The barrier for hopping spans 0.018 eV among these 3 methods, or 2% of their mean size.", "The adsorption energy spans 0.449 eV among these 3 methods, or 8% of their mean size.", "They agree on the sign of each energy that more than one of them gives."], "rates_per_second": {"about": "At 25, 100, 250 and 400 °C, for crossing one copy of that saddle from the site that its barrier counts from, by transition-state theory with no tunnelling or recrossing. Every method takes rev-vdW-DF2's prefactors, which treat the adatom alone, on a held slab, as a quantum harmonic oscillator. The prefactors haven't been checked against measurements, and an error of 0.1 eV in a barrier changes a rate 49-fold at 25 °C and 5.6-fold at 400 °C.", "hopping, in the easiest direction": {"prefactor": "1.6e13, 1.5e13, 1.4e13, 1.4e13 (from vibrations of 13.1, 13.1 and 16.0 THz at the site, and 13.0 and 15.7 THz across the saddle)", "rev-vdW-DF2": "6.9e-1, 3.1e2, 3.4e5, 1.7e7", "r²SCAN+rVV10": "8.0e-1, 3.5e2, 3.7e5, 1.8e7", "RPBE": "1.4e0, 5.5e2, 5.1e5, 2.3e7", "fastest_over_slowest": "2, 1.8, 1.5, 1.4"}}, "routes_in_rev-vdW-DF2": {"barrier for hopping, in the easiest direction": "Routes of this height span the whole plane. On the corrected potential one of them has 2 moves, of 1.7 and 1.7 Å, and advances by (2.6, -1.5) Å."}, "sites_and_saddles_in_rev-vdW-DF2": {"lowest site": {"nearest_neighbours_A": "3 Ti at 2.14", "height_over_the_clean_slab's_outermost_atom_A": 1.36, "most_displaced_atom_of_the_slab": "Ti, by 0.05 Å", "adatom's_Bader_charge_e": -1.21, "adatom's_Hirshfeld_moment_muB_along_the_top_layer's": -0.04, "change_in_the_work_function_eV": 0.2, "atoms_around_the_adatom_A": "B 0.00 0.00 0.00; Ti 0.84 1.45 -1.33; Ti 0.84 -1.46 -1.33; Ti -1.68 0.00 -1.33; N -0.86 1.49 -2.49; N -0.86 -1.49 -2.49; N 1.72 0.00 -2.49; Ti -1.71 2.96 -1.34; Ti 3.42 0.00 -1.34; Ti -1.71 -2.97 -1.34; Ti 0.00 0.00 -3.74"}, "saddle of the hop": {"energy_over_the_lowest_site_eV": 0.791, "nearest_neighbours_A": "2 Ti at 2.11", "height_over_the_clean_slab's_outermost_atom_A": 1.42, "most_displaced_atom_of_the_slab": "Ti, by 0.14 Å", "adatom's_Bader_charge_e": -1.1, "adatom's_Hirshfeld_moment_muB_along_the_top_layer's": -0.15, "change_in_the_work_function_eV": 0.2, "adatom's_rough_share_of_the_motion_along_the_path": 0.73, "atoms_around_the_adatom_A": "B 0.00 0.00 0.00; Ti 1.33 -0.70 -1.48; Ti -1.27 0.80 -1.48; N -0.39 -0.67 -2.63; Ti -1.20 -2.07 -1.34; Ti 1.30 2.25 -1.35; N 2.19 0.83 -2.53; N -0.38 2.32 -2.53; Ti 0.48 0.83 -3.80; N 2.22 -2.21 -2.55; N -3.02 0.82 -2.55; Ti 1.34 -3.66 -1.42; Ti -3.84 -0.67 -1.42"}, "other site 1": {"energy_over_the_lowest_site_eV": 0.413, "nearest_neighbours_A": "3 Ti at 2.18", "height_over_the_clean_slab's_outermost_atom_A": 1.39, "most_displaced_atom_of_the_slab": "N, by 0.10 Å", "adatom's_Bader_charge_e": -1.18, "adatom's_Hirshfeld_moment_muB_along_the_top_layer's": -0.06, "change_in_the_work_function_eV": 0.2, "atoms_around_the_adatom_A": "B 0.00 0.00 0.00; Ti -0.85 1.45 -1.38; Ti 1.68 -0.01 -1.38; Ti -0.84 -1.47 -1.38; N 0.00 -0.01 -2.60; Ti 1.71 2.96 -1.39; Ti -3.43 -0.01 -1.39; Ti 1.71 -2.98 -1.39; N 0.01 2.99 -2.49; N 2.59 1.50 -2.49; N -2.60 1.48 -2.49; N 2.59 -1.51 -2.49; N -2.60 -1.50 -2.49; N 0.01 -3.01 -2.49; Ti 0.87 1.49 -3.74; Ti -1.74 -0.01 -3.74; Ti 0.86 -1.51 -3.74"}}, "clean_surface": {"work_function_eV": {"rev-vdW-DF2": 4.71, "r²SCAN+rVV10": 4.57, "RPBE": 4.34}, "top_layer's_d_band_centre_from_the_Fermi_level_eV": {"rev-vdW-DF2": {"Ti": 1.06}}, "largest_Hirshfeld_moment_of_an_atom_muB": {"rev-vdW-DF2": 0.62, "r²SCAN+rVV10": 0.79, "RPBE": 0.7}}, "free_atom": {"moment_muB": {"rev-vdW-DF2": 1.0, "r²SCAN+rVV10": 1.0, "RPBE": 1.0}}, "notes_on_the_results": {"doubts": ["For the saddle of the hop and other site 1, the program warned in rev-vdW-DF2 that it couldn't confirm the electronic state as the lowest.", "For the saddle of the hop, the program warned in r²SCAN+rVV10 that it couldn't confirm the electronic state as the lowest.", "For the lowest site and saddle of the hop, the program warned in RPBE that it couldn't confirm the electronic state as the lowest."]}, "run_times": ["r²SCAN+rVV10 relaxation of a clean slab (96 atoms): 1,383 s on 16 vCPUs (AMD EPYC).", "rev-vdW-DF2 relaxation of a clean slab, 2 runs (96 atoms): 55 to 459 s each on 16 vCPUs (AMD EPYC).", "search for sites and paths on the learned potential PET-MAD-S v1.6.0 (97 atoms): 117 s on 8 vCPUs (AMD EPYC).", "rev-vdW-DF2 single points that steer the search in the DFT code, 3 runs (97 atoms): 235 to 283 s each on 16 vCPUs (AMD EPYC, AMD EPYC 9755, Intel Xeon).", "search for sites and paths on the learned potential PET-OMAD-S v1.0.0, corrected to the DFT points so far, 3 runs (97 atoms): 138 to 185 s each on 8 vCPUs (AMD EPYC, Intel Xeon).", "rev-vdW-DF2 points that settle a minimum, and its search for lower states, in the DFT code, 2 runs (97 atoms): 921 to 3,104 s each on 16 vCPUs (Intel Xeon).", "rev-vdW-DF2 points that settle a saddle, and its search for lower states, in the DFT code (97 atoms): 3,354 s on 16 vCPUs (Intel Xeon).", "rev-vdW-DF2 single point of a clean slab, with the search for lower states, in the DFT code (96 atoms): 538 s on 16 vCPUs (AMD EPYC).", "rev-vdW-DF2 states of a free atom in the DFT code (1 atoms): 154 s on 8 vCPUs (AMD EPYC 9755).", "rev-vdW-DF2 single points for the adatom's vibrations in the DFT code, 2 runs (97 atoms): 451 to 639 s each on 16 vCPUs (AMD EPYC).", "r²SCAN+rVV10 single point of a clean slab, with the search for lower states, in the DFT code (96 atoms): 1,180 s on 16 vCPUs (AMD EPYC).", "r²SCAN+rVV10 states of a free atom in the DFT code (1 atoms): 679 s on 8 vCPUs (AMD EPYC).", "r²SCAN+rVV10 points that settle a minimum, and its search for lower states, in the DFT code (97 atoms): 770 s on 32 vCPUs (Intel Xeon).", "r²SCAN+rVV10 points that settle a saddle, and its search for lower states, in the DFT code (97 atoms): 6,028 s on 32 vCPUs (Intel Xeon).", "RPBE relaxation of a clean slab, 2 runs (96 atoms): 45 to 466 s each on 16 vCPUs (AMD EPYC).", "RPBE single point of a clean slab, with the search for lower states, in the DFT code (96 atoms): 516 s on 16 vCPUs (AMD EPYC).", "RPBE states of a free atom in the DFT code (1 atoms): 128 s on 8 vCPUs (AMD EPYC 9755).", "RPBE points that settle a minimum, and its search for lower states, in the DFT code (97 atoms): 914 s on 16 vCPUs (AMD EPYC).", "RPBE points that settle a saddle, and its search for lower states, in the DFT code (97 atoms): 1,113 s on 16 vCPUs (AMD EPYC)."]}